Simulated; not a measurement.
{"series": "A film of a polar (Pca2₁) fluorite-type crystal (001), 8 cation planes thick, at the polar bulk's lattice, between Ti-ended TiN(111) electrodes, with 1/2 O removed and 1/2 N added for each outermost cation at the top face", "what_changes": "the film", "about": "These values are gathered from the members' own records, and the series may have further members that aren't given here. A pair of members is compared in the methods that have both. The methods disagree on it if two put it in opposite orders, each by more than any stated margin, and it's otherwise too close to tell if one is within that margin. Signs are counted likewise. A percentage is null where the mean size is within the margin. Agreement between methods doesn't show that they're right.", "quantities": [{"quantity": "the electron barrier at the top electrode, with the polarisation pointing towards it, with HSE06's band edges, in eV", "methods_and_checks": ["Each is a shorted, periodic stack at 0 K, relaxed in r²SCAN+rVV10 in VASP from one domain, with interfaces that the learned potential PET-MAD proposed. The other methods are single points on that structure. The electrodes are strained onto the film, by amounts and in cells that can differ between members. An alloy is one ordered arrangement. A stack with an electrode of pure Fe, Co or Ni has collinear spin, and any other has no spin, even if it's magnetic. A barrier is the distance from the Fermi level to the film's band edge, extrapolated to its outermost cations along the straight line of the electrostatic potential at its middle's atoms, whose slope is the field. In a polar (001) fluorite that line is fitted with a tail from each face, which falls to 31% a plane, so its field is the one that the middle would have without the faces' distortions. The values with HSE06's edges are r²SCAN+rVV10's, moved by HSE06's shift of the edge in the film's bulk, so for one bulk their changes are r²SCAN+rVV10's own. These ideal interfaces miss our marks against measured ones, which are rough, oxidised and full of defects. Our 52 barriers with HSE06's edges are a mean of 0.6 eV (28%) off, counting three that we couldn't calculate as wholly wrong, and their changes between electrodes 0.47 eV (94%), with 71% of signs right. In GaN the Fermi level always came out too near the valence band, by up to 1.2 eV. In our own tests, HSE06 in the whole stack differed from its edges alone by a mean of 0.15 eV, and by up to 0.7 (25%). An electrode twice as thick moved two stacks' barriers by up to 0.07 eV (3%), and Quantum ESPRESSO matched VASP's PBEsol barriers to a mean of 0.01 eV (under 1%). Faces of nearly the same energy can have very different barriers, and the search can miss a lower one. Between HfO₂, Hf₀.₅Zr₀.₅O₂ and ZrO₂ on one electrode, beyond the usual shift between those films, 30% of the barriers differed by over 0.25 eV (14% of their mean), and the worst by 2.5 eV, which can reverse the change on switching. So such a difference may come from the face that was found, and not from the film or electrode."], "members": [{"member": "HfO₂", "note": "Its cell has 79 Å², with an electrode strained by up to 1%. The film is reconstructed at the face that the polarisation points towards, which can move a barrier by several tenths of an eV. It has doubts on spin, carriers that may spill into the film in r²SCAN+rVV10 and a barrier that electrons in the film probably pin.", "HSE06's edges on r²SCAN+rVV10's line-up": 0.68}, {"member": "Hf₀.₅Zr₀.₅O₂", "note": "Its cell has 79 Å², with an electrode strained by up to 1%. The film is reconstructed at the face that the polarisation points towards, which can move a barrier by several tenths of an eV. It has doubts on spin.", "HSE06's edges on r²SCAN+rVV10's line-up": 0.96}, {"member": "ZrO₂", "note": "Its cell has 80 Å², with an electrode strained by up to 2%. The film is reconstructed at the face that the polarisation points towards, which can move a barrier by several tenths of an eV. It has doubts on spin, carriers that may spill into the film in r²SCAN+rVV10 and a barrier that electrons in the film probably pin.", "HSE06's edges on r²SCAN+rVV10's line-up": 0.6}]}, {"quantity": "the electron barrier at the top electrode, with the polarisation pointing towards it, in eV", "methods_and_checks": ["Each is a shorted, periodic stack at 0 K, relaxed in r²SCAN+rVV10 in VASP from one domain, with interfaces that the learned potential PET-MAD proposed. The other methods are single points on that structure. The electrodes are strained onto the film, by amounts and in cells that can differ between members. An alloy is one ordered arrangement. A stack with an electrode of pure Fe, Co or Ni has collinear spin, and any other has no spin, even if it's magnetic. A barrier is the distance from the Fermi level to the film's band edge, extrapolated to its outermost cations along the straight line of the electrostatic potential at its middle's atoms, whose slope is the field. In a polar (001) fluorite that line is fitted with a tail from each face, which falls to 31% a plane, so its field is the one that the middle would have without the faces' distortions. These ideal interfaces miss our marks against measured ones, which are rough, oxidised and full of defects. Our 52 barriers with HSE06's edges are a mean of 0.6 eV (28%) off, counting three that we couldn't calculate as wholly wrong, and their changes between electrodes 0.47 eV (94%), with 71% of signs right. In GaN the Fermi level always came out too near the valence band, by up to 1.2 eV. In our own tests, HSE06 in the whole stack differed from its edges alone by a mean of 0.15 eV, and by up to 0.7 (25%). An electrode twice as thick moved two stacks' barriers by up to 0.07 eV (3%), and Quantum ESPRESSO matched VASP's PBEsol barriers to a mean of 0.01 eV (under 1%). Faces of nearly the same energy can have very different barriers, and the search can miss a lower one. Between HfO₂, Hf₀.₅Zr₀.₅O₂ and ZrO₂ on one electrode, beyond the usual shift between those films, 30% of the barriers differed by over 0.25 eV (14% of their mean), and the worst by 2.5 eV, which can reverse the change on switching. So such a difference may come from the face that was found, and not from the film or electrode."], "members": [{"member": "HfO₂", "note": "Its cell has 79 Å², with an electrode strained by up to 1%. The film is reconstructed at the face that the polarisation points towards, which can move a barrier by several tenths of an eV. It has doubts on spin, carriers that may spill into the film in r²SCAN+rVV10 and a barrier that electrons in the film probably pin.", "r²SCAN+rVV10": 0.26, "PBEsol": 0.27, "LDA": 0.26, "RPBE": 0.26, "TASK": 0.26}, {"member": "Hf₀.₅Zr₀.₅O₂", "note": "Its cell has 79 Å², with an electrode strained by up to 1%. The film is reconstructed at the face that the polarisation points towards, which can move a barrier by several tenths of an eV. It has doubts on spin.", "r²SCAN+rVV10": 0.54, "PBEsol": 0.42, "LDA": 0.39, "RPBE": 0.46, "TASK": 0.75}, {"member": "ZrO₂", "note": "Its cell has 80 Å², with an electrode strained by up to 2%. The film is reconstructed at the face that the polarisation points towards, which can move a barrier by several tenths of an eV. It has doubts on spin, carriers that may spill into the film in r²SCAN+rVV10 and a barrier that electrons in the film probably pin.", "r²SCAN+rVV10": 0.19, "PBEsol": 0.2, "LDA": 0.2, "RPBE": 0.16, "TASK": 0.07}], "agreement": {"margin": 0.05, "all methods": {"on_each_member's_sign": {"agree": 3, "disagree": 0}, "on_each_pair's_order": {"agree": 3, "disagree": 0}}, "PBEsol against r²SCAN+rVV10": {"on_each_member's_sign": {"agree": 3, "disagree": 0}, "on_each_pair's_order": {"agree": 3, "disagree": 0}, "mean_difference": -0.0333, "mean_absolute_difference_as_percent_of_the_mean_size": 14.1, "mean_absolute_difference_in_changes_between_members_as_percent_of_their_mean_size": 37.1}, "LDA against r²SCAN+rVV10": {"on_each_member's_sign": {"agree": 3, "disagree": 0}, "on_each_pair's_order": {"agree": 3, "disagree": 0}, "mean_difference": -0.0467, "mean_absolute_difference_as_percent_of_the_mean_size": 16.2, "mean_absolute_difference_in_changes_between_members_as_percent_of_their_mean_size": 45.7}, "RPBE against r²SCAN+rVV10": {"on_each_member's_sign": {"agree": 3, "disagree": 0}, "on_each_pair's_order": {"agree": 3, "disagree": 0}, "mean_difference": -0.0367, "mean_absolute_difference_as_percent_of_the_mean_size": 11.1, "mean_absolute_difference_in_changes_between_members_as_percent_of_their_mean_size": 22.9}, "TASK against r²SCAN+rVV10": {"on_each_member's_sign": {"agree": 3, "disagree": 0}, "on_each_pair's_order": {"agree": 3, "disagree": 0}, "mean_difference": 0.03, "mean_absolute_difference_as_percent_of_the_mean_size": 33.3, "mean_absolute_difference_in_changes_between_members_as_percent_of_their_mean_size": 94.3}}}, {"quantity": "the electron barrier at the top electrode, with the polarisation pointing away from it, with HSE06's band edges, in eV", "methods_and_checks": ["Each is a shorted, periodic stack at 0 K, relaxed in r²SCAN+rVV10 in VASP from one domain, with interfaces that the learned potential PET-MAD proposed. The other methods are single points on that structure. The electrodes are strained onto the film, by amounts and in cells that can differ between members. An alloy is one ordered arrangement. A stack with an electrode of pure Fe, Co or Ni has collinear spin, and any other has no spin, even if it's magnetic. A barrier is the distance from the Fermi level to the film's band edge, extrapolated to its outermost cations along the straight line of the electrostatic potential at its middle's atoms, whose slope is the field. In a polar (001) fluorite that line is fitted with a tail from each face, which falls to 31% a plane, so its field is the one that the middle would have without the faces' distortions. The values with HSE06's edges are r²SCAN+rVV10's, moved by HSE06's shift of the edge in the film's bulk, so for one bulk their changes are r²SCAN+rVV10's own. These ideal interfaces miss our marks against measured ones, which are rough, oxidised and full of defects. Our 52 barriers with HSE06's edges are a mean of 0.6 eV (28%) off, counting three that we couldn't calculate as wholly wrong, and their changes between electrodes 0.47 eV (94%), with 71% of signs right. In GaN the Fermi level always came out too near the valence band, by up to 1.2 eV. In our own tests, HSE06 in the whole stack differed from its edges alone by a mean of 0.15 eV, and by up to 0.7 (25%). An electrode twice as thick moved two stacks' barriers by up to 0.07 eV (3%), and Quantum ESPRESSO matched VASP's PBEsol barriers to a mean of 0.01 eV (under 1%). Faces of nearly the same energy can have very different barriers, and the search can miss a lower one. Between HfO₂, Hf₀.₅Zr₀.₅O₂ and ZrO₂ on one electrode, beyond the usual shift between those films, 30% of the barriers differed by over 0.25 eV (14% of their mean), and the worst by 2.5 eV, which can reverse the change on switching. So such a difference may come from the face that was found, and not from the film or electrode."], "members": [{"member": "HfO₂", "note": "Its cell has 79 Å², with an electrode strained by up to 1%. The film is reconstructed at the face that the polarisation points towards, which can move a barrier by several tenths of an eV. It has doubts on spin, carriers that may spill into the film in r²SCAN+rVV10 and a barrier that electrons in the film probably pin.", "HSE06's edges on r²SCAN+rVV10's line-up": 1.97}, {"member": "Hf₀.₅Zr₀.₅O₂", "note": "Its cell has 79 Å², with an electrode strained by up to 1%. The film is reconstructed at the face that the polarisation points towards, which can move a barrier by several tenths of an eV. It has doubts on spin.", "HSE06's edges on r²SCAN+rVV10's line-up": 1.54}, {"member": "ZrO₂", "note": "Its cell has 80 Å², with an electrode strained by up to 2%. The film is reconstructed at the face that the polarisation points towards, which can move a barrier by several tenths of an eV. It has doubts on spin, carriers that may spill into the film in r²SCAN+rVV10 and a barrier that electrons in the film probably pin.", "HSE06's edges on r²SCAN+rVV10's line-up": 1.37}]}, {"quantity": "the electron barrier at the top electrode, with the polarisation pointing away from it, in eV", "methods_and_checks": ["Each is a shorted, periodic stack at 0 K, relaxed in r²SCAN+rVV10 in VASP from one domain, with interfaces that the learned potential PET-MAD proposed. The other methods are single points on that structure. The electrodes are strained onto the film, by amounts and in cells that can differ between members. An alloy is one ordered arrangement. A stack with an electrode of pure Fe, Co or Ni has collinear spin, and any other has no spin, even if it's magnetic. A barrier is the distance from the Fermi level to the film's band edge, extrapolated to its outermost cations along the straight line of the electrostatic potential at its middle's atoms, whose slope is the field. In a polar (001) fluorite that line is fitted with a tail from each face, which falls to 31% a plane, so its field is the one that the middle would have without the faces' distortions. These ideal interfaces miss our marks against measured ones, which are rough, oxidised and full of defects. Our 52 barriers with HSE06's edges are a mean of 0.6 eV (28%) off, counting three that we couldn't calculate as wholly wrong, and their changes between electrodes 0.47 eV (94%), with 71% of signs right. In GaN the Fermi level always came out too near the valence band, by up to 1.2 eV. In our own tests, HSE06 in the whole stack differed from its edges alone by a mean of 0.15 eV, and by up to 0.7 (25%). An electrode twice as thick moved two stacks' barriers by up to 0.07 eV (3%), and Quantum ESPRESSO matched VASP's PBEsol barriers to a mean of 0.01 eV (under 1%). Faces of nearly the same energy can have very different barriers, and the search can miss a lower one. Between HfO₂, Hf₀.₅Zr₀.₅O₂ and ZrO₂ on one electrode, beyond the usual shift between those films, 30% of the barriers differed by over 0.25 eV (14% of their mean), and the worst by 2.5 eV, which can reverse the change on switching. So such a difference may come from the face that was found, and not from the film or electrode."], "members": [{"member": "HfO₂", "note": "Its cell has 79 Å², with an electrode strained by up to 1%. The film is reconstructed at the face that the polarisation points towards, which can move a barrier by several tenths of an eV. It has doubts on spin, carriers that may spill into the film in r²SCAN+rVV10 and a barrier that electrons in the film probably pin.", "r²SCAN+rVV10": 1.54, "PBEsol": 1.35, "LDA": 1.3, "RPBE": 1.46, "TASK": 1.94}, {"member": "Hf₀.₅Zr₀.₅O₂", "note": "Its cell has 79 Å², with an electrode strained by up to 1%. The film is reconstructed at the face that the polarisation points towards, which can move a barrier by several tenths of an eV. It has doubts on spin.", "r²SCAN+rVV10": 1.12, "PBEsol": 0.96, "LDA": 0.94, "RPBE": 1.01, "TASK": 1.35}, {"member": "ZrO₂", "note": "Its cell has 80 Å², with an electrode strained by up to 2%. The film is reconstructed at the face that the polarisation points towards, which can move a barrier by several tenths of an eV. It has doubts on spin, carriers that may spill into the film in r²SCAN+rVV10 and a barrier that electrons in the film probably pin.", "r²SCAN+rVV10": 0.96, "PBEsol": 0.82, "LDA": 0.8, "RPBE": 0.85, "TASK": 1.16}], "agreement": {"margin": 0.05, "all methods": {"on_each_member's_sign": {"agree": 3, "disagree": 0}, "on_each_pair's_order": {"agree": 3, "disagree": 0}}, "PBEsol against r²SCAN+rVV10": {"on_each_member's_sign": {"agree": 3, "disagree": 0}, "on_each_pair's_order": {"agree": 3, "disagree": 0}, "mean_difference": -0.163, "mean_absolute_difference_as_percent_of_the_mean_size": 13.5, "mean_absolute_difference_in_changes_between_members_as_percent_of_their_mean_size": 8.6}, "LDA against r²SCAN+rVV10": {"on_each_member's_sign": {"agree": 3, "disagree": 0}, "on_each_pair's_order": {"agree": 3, "disagree": 0}, "mean_difference": -0.193, "mean_absolute_difference_as_percent_of_the_mean_size": 16.0, "mean_absolute_difference_in_changes_between_members_as_percent_of_their_mean_size": 13.8}, "RPBE against r²SCAN+rVV10": {"on_each_member's_sign": {"agree": 3, "disagree": 0}, "on_each_pair's_order": {"agree": 3, "disagree": 0}, "mean_difference": -0.1, "mean_absolute_difference_as_percent_of_the_mean_size": 8.3, "mean_absolute_difference_in_changes_between_members_as_percent_of_their_mean_size": 5.2}, "TASK against r²SCAN+rVV10": {"on_each_member's_sign": {"agree": 3, "disagree": 0}, "on_each_pair's_order": {"agree": 3, "disagree": 0}, "mean_difference": 0.277, "mean_absolute_difference_as_percent_of_the_mean_size": 22.9, "mean_absolute_difference_in_changes_between_members_as_percent_of_their_mean_size": 34.5}}}, {"quantity": "the upward polarisation in the film's middle, as a share of the bulk's at the same strain, after relaxing from the upward state", "methods_and_checks": ["Each is a shorted, periodic stack at 0 K, relaxed in r²SCAN+rVV10 in VASP from one domain, with interfaces that the learned potential PET-MAD proposed. The other methods are single points on that structure. The electrodes are strained onto the film, by amounts and in cells that can differ between members. An alloy is one ordered arrangement. A stack with an electrode of pure Fe, Co or Ni has collinear spin, and any other has no spin, even if it's magnetic. The barriers' changes on switching also miss our mark. Eight are a mean of 0.7 eV (130%) from measured ones, which is worse than guessing no change. SrRuO₃'s screening length on BaTiO₃ is 2.1 and 3.4 times two measured ones. An electrode twice as thick moved two stacks' changes by 0.05 eV (14 and 10%). Faces of nearly the same energy can have very different barriers, and the search can miss a lower one. Between HfO₂, Hf₀.₅Zr₀.₅O₂ and ZrO₂ on one electrode, beyond the usual shift between those films, 30% of the barriers differed by over 0.25 eV (14% of their mean), and the worst by 2.5 eV, which can reverse the change on switching. So such a difference may come from the face that was found, and not from the film or electrode."], "members": [{"member": "HfO₂", "note": "Its cell has 79 Å², with an electrode strained by up to 1%. The film is reconstructed at the face that the polarisation points towards, which can move a barrier by several tenths of an eV. It has doubts on spin, carriers that may spill into the film in r²SCAN+rVV10 and a barrier that electrons in the film probably pin.", "r²SCAN+rVV10": 0.87}, {"member": "Hf₀.₅Zr₀.₅O₂", "note": "Its cell has 79 Å², with an electrode strained by up to 1%. The film is reconstructed at the face that the polarisation points towards, which can move a barrier by several tenths of an eV. It has doubts on spin.", "r²SCAN+rVV10": 0.93}, {"member": "ZrO₂", "note": "Its cell has 80 Å², with an electrode strained by up to 2%. The film is reconstructed at the face that the polarisation points towards, which can move a barrier by several tenths of an eV. It has doubts on spin, carriers that may spill into the film in r²SCAN+rVV10 and a barrier that electrons in the film probably pin.", "r²SCAN+rVV10": 0.83}]}, {"quantity": "the downward polarisation in the film's middle, as a share of the bulk's at the same strain, after relaxing from the downward state", "methods_and_checks": ["Each is a shorted, periodic stack at 0 K, relaxed in r²SCAN+rVV10 in VASP from one domain, with interfaces that the learned potential PET-MAD proposed. The other methods are single points on that structure. The electrodes are strained onto the film, by amounts and in cells that can differ between members. An alloy is one ordered arrangement. A stack with an electrode of pure Fe, Co or Ni has collinear spin, and any other has no spin, even if it's magnetic. The barriers' changes on switching also miss our mark. Eight are a mean of 0.7 eV (130%) from measured ones, which is worse than guessing no change. SrRuO₃'s screening length on BaTiO₃ is 2.1 and 3.4 times two measured ones. An electrode twice as thick moved two stacks' changes by 0.05 eV (14 and 10%). Faces of nearly the same energy can have very different barriers, and the search can miss a lower one. Between HfO₂, Hf₀.₅Zr₀.₅O₂ and ZrO₂ on one electrode, beyond the usual shift between those films, 30% of the barriers differed by over 0.25 eV (14% of their mean), and the worst by 2.5 eV, which can reverse the change on switching. So such a difference may come from the face that was found, and not from the film or electrode."], "members": [{"member": "HfO₂", "note": "Its cell has 79 Å², with an electrode strained by up to 1%. The film is reconstructed at the face that the polarisation points towards, which can move a barrier by several tenths of an eV. It has doubts on spin, carriers that may spill into the film in r²SCAN+rVV10 and a barrier that electrons in the film probably pin.", "r²SCAN+rVV10": 0.95}, {"member": "Hf₀.₅Zr₀.₅O₂", "note": "Its cell has 79 Å², with an electrode strained by up to 1%. The film is reconstructed at the face that the polarisation points towards, which can move a barrier by several tenths of an eV. It has doubts on spin.", "r²SCAN+rVV10": 0.87}, {"member": "ZrO₂", "note": "Its cell has 80 Å², with an electrode strained by up to 2%. The film is reconstructed at the face that the polarisation points towards, which can move a barrier by several tenths of an eV. It has doubts on spin, carriers that may spill into the film in r²SCAN+rVV10 and a barrier that electrons in the film probably pin.", "r²SCAN+rVV10": 0.83}]}, {"quantity": "the top electrode's electron barrier with the polarisation pointing away from it, less that with it pointing towards it, in eV", "methods_and_checks": ["Each is a shorted, periodic stack at 0 K, relaxed in r²SCAN+rVV10 in VASP from one domain, with interfaces that the learned potential PET-MAD proposed. The other methods are single points on that structure. The electrodes are strained onto the film, by amounts and in cells that can differ between members. An alloy is one ordered arrangement. A stack with an electrode of pure Fe, Co or Ni has collinear spin, and any other has no spin, even if it's magnetic. A barrier is the distance from the Fermi level to the film's band edge, extrapolated to its outermost cations along the straight line of the electrostatic potential at its middle's atoms, whose slope is the field. In a polar (001) fluorite that line is fitted with a tail from each face, which falls to 31% a plane, so its field is the one that the middle would have without the faces' distortions. A cubic electrode on a perovskite starts from one registry in both polarities, and otherwise each polarity has its own lowest interfaces. A change in their bonding can outweigh the imperfect screening, and reverse the sign. The barriers' changes on switching also miss our mark. Eight are a mean of 0.7 eV (130%) from measured ones, which is worse than guessing no change. SrRuO₃'s screening length on BaTiO₃ is 2.1 and 3.4 times two measured ones. An electrode twice as thick moved two stacks' changes by 0.05 eV (14 and 10%). Faces of nearly the same energy can have very different barriers, and the search can miss a lower one. Between HfO₂, Hf₀.₅Zr₀.₅O₂ and ZrO₂ on one electrode, beyond the usual shift between those films, 30% of the barriers differed by over 0.25 eV (14% of their mean), and the worst by 2.5 eV, which can reverse the change on switching. So such a difference may come from the face that was found, and not from the film or electrode."], "members": [{"member": "HfO₂", "note": "Its cell has 79 Å², with an electrode strained by up to 1%. The film is reconstructed at the face that the polarisation points towards, which can move a barrier by several tenths of an eV. It has doubts on spin, carriers that may spill into the film in r²SCAN+rVV10 and a barrier that electrons in the film probably pin.", "r²SCAN+rVV10": 1.28, "PBEsol": 1.08, "LDA": 1.03, "RPBE": 1.19, "TASK": 1.68}, {"member": "Hf₀.₅Zr₀.₅O₂", "note": "Its cell has 79 Å², with an electrode strained by up to 1%. The film is reconstructed at the face that the polarisation points towards, which can move a barrier by several tenths of an eV. It has doubts on spin.", "r²SCAN+rVV10": 0.58, "PBEsol": 0.54, "LDA": 0.55, "RPBE": 0.55, "TASK": 0.6}, {"member": "ZrO₂", "note": "Its cell has 80 Å², with an electrode strained by up to 2%. The film is reconstructed at the face that the polarisation points towards, which can move a barrier by several tenths of an eV. It has doubts on spin, carriers that may spill into the film in r²SCAN+rVV10 and a barrier that electrons in the film probably pin.", "r²SCAN+rVV10": 0.77, "PBEsol": 0.62, "LDA": 0.6, "RPBE": 0.69, "TASK": 1.09}], "agreement": {"margin": 0.05, "all methods": {"on_each_member's_sign": {"agree": 3, "disagree": 0}, "on_each_pair's_order": {"agree": 2, "disagree": 0, "too_close_to_tell": 1}}, "PBEsol against r²SCAN+rVV10": {"on_each_member's_sign": {"agree": 3, "disagree": 0}, "on_each_pair's_order": {"agree": 3, "disagree": 0}, "mean_difference": -0.13, "mean_absolute_difference_as_percent_of_the_mean_size": 14.8, "mean_absolute_difference_in_changes_between_members_as_percent_of_their_mean_size": 22.9}, "LDA against r²SCAN+rVV10": {"on_each_member's_sign": {"agree": 3, "disagree": 0}, "on_each_pair's_order": {"agree": 2, "disagree": 0, "too_close_to_tell": 1}, "mean_difference": -0.15, "mean_absolute_difference_as_percent_of_the_mean_size": 17.1, "mean_absolute_difference_in_changes_between_members_as_percent_of_their_mean_size": 31.4}, "RPBE against r²SCAN+rVV10": {"on_each_member's_sign": {"agree": 3, "disagree": 0}, "on_each_pair's_order": {"agree": 3, "disagree": 0}, "mean_difference": -0.0667, "mean_absolute_difference_as_percent_of_the_mean_size": 7.6, "mean_absolute_difference_in_changes_between_members_as_percent_of_their_mean_size": 8.6}, "TASK against r²SCAN+rVV10": {"on_each_member's_sign": {"agree": 3, "disagree": 0}, "on_each_pair's_order": {"agree": 3, "disagree": 0}, "mean_difference": 0.247, "mean_absolute_difference_as_percent_of_the_mean_size": 28.1, "mean_absolute_difference_in_changes_between_members_as_percent_of_their_mean_size": 54.3}}}, {"quantity": "the top electrode's effective screening length, in Å", "methods_and_checks": ["Each is a shorted, periodic stack at 0 K, relaxed in r²SCAN+rVV10 in VASP from one domain, with interfaces that the learned potential PET-MAD proposed. The other methods are single points on that structure. The electrodes are strained onto the film, by amounts and in cells that can differ between members. An alloy is one ordered arrangement. A stack with an electrode of pure Fe, Co or Ni has collinear spin, and any other has no spin, even if it's magnetic. A barrier is the distance from the Fermi level to the film's band edge, extrapolated to its outermost cations along the straight line of the electrostatic potential at its middle's atoms, whose slope is the field. In a polar (001) fluorite that line is fitted with a tail from each face, which falls to 31% a plane, so its field is the one that the middle would have without the faces' distortions. The effective screening length is ε₀ times the barrier's change on switching, over the displacement field's. A cubic electrode on a perovskite starts from one registry in both polarities, and otherwise each polarity has its own lowest interfaces. A change in their bonding can outweigh the imperfect screening, and reverse the sign. The barriers' changes on switching also miss our mark. Eight are a mean of 0.7 eV (130%) from measured ones, which is worse than guessing no change. SrRuO₃'s screening length on BaTiO₃ is 2.1 and 3.4 times two measured ones. An electrode twice as thick moved two stacks' changes by 0.05 eV (14 and 10%). Faces of nearly the same energy can have very different barriers, and the search can miss a lower one. Between HfO₂, Hf₀.₅Zr₀.₅O₂ and ZrO₂ on one electrode, beyond the usual shift between those films, 30% of the barriers differed by over 0.25 eV (14% of their mean), and the worst by 2.5 eV, which can reverse the change on switching. So such a difference may come from the face that was found, and not from the film or electrode."], "members": [{"member": "HfO₂", "note": "Its cell has 79 Å², with an electrode strained by up to 1%. The film is reconstructed at the face that the polarisation points towards, which can move a barrier by several tenths of an eV. It has doubts on spin, carriers that may spill into the film in r²SCAN+rVV10 and a barrier that electrons in the film probably pin.", "r²SCAN+rVV10": 0.117}, {"member": "Hf₀.₅Zr₀.₅O₂", "note": "Its cell has 79 Å², with an electrode strained by up to 1%. The film is reconstructed at the face that the polarisation points towards, which can move a barrier by several tenths of an eV. It has doubts on spin.", "r²SCAN+rVV10": 0.054}, {"member": "ZrO₂", "note": "Its cell has 80 Å², with an electrode strained by up to 2%. The film is reconstructed at the face that the polarisation points towards, which can move a barrier by several tenths of an eV. It has doubts on spin, carriers that may spill into the film in r²SCAN+rVV10 and a barrier that electrons in the film probably pin.", "r²SCAN+rVV10": 0.078}]}, {"quantity": "the built-in voltage, as the top's electron barrier less the bottom's at no displacement field, in V", "methods_and_checks": ["Each is a shorted, periodic stack at 0 K, relaxed in r²SCAN+rVV10 in VASP from one domain, with interfaces that the learned potential PET-MAD proposed. The other methods are single points on that structure. The electrodes are strained onto the film, by amounts and in cells that can differ between members. An alloy is one ordered arrangement. A stack with an electrode of pure Fe, Co or Ni has collinear spin, and any other has no spin, even if it's magnetic. A barrier is the distance from the Fermi level to the film's band edge, extrapolated to its outermost cations along the straight line of the electrostatic potential at its middle's atoms, whose slope is the field. In a polar (001) fluorite that line is fitted with a tail from each face, which falls to 31% a plane, so its field is the one that the middle would have without the faces' distortions. The four built-in voltages that we checked against measurements were a mean of 1.3 V (about 190%) off, and two had the wrong sign. Faces of nearly the same energy can have very different barriers, and the search can miss a lower one. Between HfO₂, Hf₀.₅Zr₀.₅O₂ and ZrO₂ on one electrode, beyond the usual shift between those films, 30% of the barriers differed by over 0.25 eV (14% of their mean), and the worst by 2.5 eV, which can reverse the change on switching. So such a difference may come from the face that was found, and not from the film or electrode."], "members": [{"member": "HfO₂", "note": "Its cell has 79 Å², with an electrode strained by up to 1%. The film is reconstructed at the face that the polarisation points towards, which can move a barrier by several tenths of an eV. It has doubts on spin, carriers that may spill into the film in r²SCAN+rVV10 and a barrier that electrons in the film probably pin.", "r²SCAN+rVV10": -0.29, "PBEsol": -0.19, "LDA": -0.18, "RPBE": -0.25, "TASK": -0.46}, {"member": "Hf₀.₅Zr₀.₅O₂", "note": "Its cell has 79 Å², with an electrode strained by up to 1%. The film is reconstructed at the face that the polarisation points towards, which can move a barrier by several tenths of an eV. It has doubts on spin.", "r²SCAN+rVV10": 0.15, "PBEsol": 0.13, "LDA": 0.13, "RPBE": 0.14, "TASK": 0.2}, {"member": "ZrO₂", "note": "Its cell has 80 Å², with an electrode strained by up to 2%. The film is reconstructed at the face that the polarisation points towards, which can move a barrier by several tenths of an eV. It has doubts on spin, carriers that may spill into the film in r²SCAN+rVV10 and a barrier that electrons in the film probably pin.", "r²SCAN+rVV10": 0.04, "PBEsol": 0.04, "LDA": 0.03, "RPBE": 0.03, "TASK": 0.02}], "agreement": {"margin": 0.05, "all methods": {"on_each_member's_sign": {"agree": 2, "disagree": 0, "too_close_to_tell": 1}, "on_each_pair's_order": {"agree": 3, "disagree": 0}}, "PBEsol against r²SCAN+rVV10": {"on_each_member's_sign": {"agree": 2, "disagree": 0, "too_close_to_tell": 1}, "on_each_pair's_order": {"agree": 3, "disagree": 0}, "mean_difference": 0.0267, "mean_absolute_difference_as_percent_of_the_mean_size": 25.0, "mean_absolute_difference_in_changes_between_members_as_percent_of_their_mean_size": 27.3}, "LDA against r²SCAN+rVV10": {"on_each_member's_sign": {"agree": 2, "disagree": 0, "too_close_to_tell": 1}, "on_each_pair's_order": {"agree": 3, "disagree": 0}, "mean_difference": 0.0267, "mean_absolute_difference_as_percent_of_the_mean_size": 29.2, "mean_absolute_difference_in_changes_between_members_as_percent_of_their_mean_size": 29.5}, "RPBE against r²SCAN+rVV10": {"on_each_member's_sign": {"agree": 2, "disagree": 0, "too_close_to_tell": 1}, "on_each_pair's_order": {"agree": 3, "disagree": 0}, "mean_difference": 0.00667, "mean_absolute_difference_as_percent_of_the_mean_size": 12.5, "mean_absolute_difference_in_changes_between_members_as_percent_of_their_mean_size": 11.4}, "TASK against r²SCAN+rVV10": {"on_each_member's_sign": {"agree": 2, "disagree": 0, "too_close_to_tell": 1}, "on_each_pair's_order": {"agree": 3, "disagree": 0}, "mean_difference": -0.0467, "mean_absolute_difference_as_percent_of_the_mean_size": 50.0, "mean_absolute_difference_in_changes_between_members_as_percent_of_their_mean_size": 50.0}}}, {"quantity": "the energy polarised upwards less downwards, in J/m²", "methods_and_checks": ["Each is a shorted, periodic stack at 0 K, relaxed in r²SCAN+rVV10 in VASP from one domain, with interfaces that the learned potential PET-MAD proposed. The other methods are single points on that structure. The electrodes are strained onto the film, by amounts and in cells that can differ between members. An alloy is one ordered arrangement. A stack with an electrode of pure Fe, Co or Ni has collinear spin, and any other has no spin, even if it's magnetic. These energies have no measured values to be checked against. Faces of nearly the same energy can have very different barriers, and the search can miss a lower one. Between HfO₂, Hf₀.₅Zr₀.₅O₂ and ZrO₂ on one electrode, beyond the usual shift between those films, 30% of the barriers differed by over 0.25 eV (14% of their mean), and the worst by 2.5 eV, which can reverse the change on switching. So such a difference may come from the face that was found, and not from the film or electrode."], "members": [{"member": "HfO₂", "note": "Its cell has 79 Å², with an electrode strained by up to 1%. The film is reconstructed at the face that the polarisation points towards, which can move a barrier by several tenths of an eV. It has doubts on spin, carriers that may spill into the film in r²SCAN+rVV10 and a barrier that electrons in the film probably pin.", "r²SCAN+rVV10": -0.08, "PBEsol": -0.11, "LDA": -0.19, "RPBE": 0.04}, {"member": "Hf₀.₅Zr₀.₅O₂", "note": "Its cell has 79 Å², with an electrode strained by up to 1%. The film is reconstructed at the face that the polarisation points towards, which can move a barrier by several tenths of an eV. It has doubts on spin.", "r²SCAN+rVV10": -0.13, "PBEsol": -0.09, "LDA": -0.08, "RPBE": -0.09}, {"member": "ZrO₂", "note": "Its cell has 80 Å², with an electrode strained by up to 2%. The film is reconstructed at the face that the polarisation points towards, which can move a barrier by several tenths of an eV. It has doubts on spin, carriers that may spill into the film in r²SCAN+rVV10 and a barrier that electrons in the film probably pin.", "r²SCAN+rVV10": -0.18, "PBEsol": -0.19, "LDA": -0.19, "RPBE": -0.17}], "agreement": {"margin": 0.03, "all methods": {"on_each_member's_sign": {"agree": 2, "disagree": 1}, "on_each_pair's_order": {"agree": 1, "disagree": 1, "too_close_to_tell": 1}}, "PBEsol against r²SCAN+rVV10": {"on_each_member's_sign": {"agree": 3, "disagree": 0}, "on_each_pair's_order": {"agree": 2, "disagree": 0, "too_close_to_tell": 1}, "mean_difference": 0.0, "mean_absolute_difference_as_percent_of_the_mean_size": 20.5, "mean_absolute_difference_in_changes_between_members_as_percent_of_their_mean_size": 70.0}, "LDA against r²SCAN+rVV10": {"on_each_member's_sign": {"agree": 3, "disagree": 0}, "on_each_pair's_order": {"agree": 1, "disagree": 1, "too_close_to_tell": 1}, "mean_difference": -0.0233, "mean_absolute_difference_as_percent_of_the_mean_size": 43.6, "mean_absolute_difference_in_changes_between_members_as_percent_of_their_mean_size": 160.0}, "RPBE against r²SCAN+rVV10": {"on_each_member's_sign": {"agree": 2, "disagree": 1}, "on_each_pair's_order": {"agree": 3, "disagree": 0}, "mean_difference": 0.0567, "mean_absolute_difference_as_percent_of_the_mean_size": 43.6, "mean_absolute_difference_in_changes_between_members_as_percent_of_their_mean_size": 110.0}}}, {"quantity": "the energy of the change, with the film polarised upwards, in eV for each atom or OH added, removed or replaced, against the gases' molecules", "methods_and_checks": ["Each is a shorted, periodic stack at 0 K, relaxed in r²SCAN+rVV10 in VASP from one domain, with interfaces that the learned potential PET-MAD proposed. The other methods are single points on that structure. The electrodes are strained onto the film, by amounts and in cells that can differ between members. An alloy is one ordered arrangement. A stack with an electrode of pure Fe, Co or Ni has collinear spin, and any other has no spin, even if it's magnetic. These energies have no measured values to be checked against. Faces of nearly the same energy can have very different barriers, and the search can miss a lower one. Between HfO₂, Hf₀.₅Zr₀.₅O₂ and ZrO₂ on one electrode, beyond the usual shift between those films, 30% of the barriers differed by over 0.25 eV (14% of their mean), and the worst by 2.5 eV, which can reverse the change on switching. So such a difference may come from the face that was found, and not from the film or electrode."], "members": [{"member": "HfO₂", "note": "Its cell has 79 Å², with an electrode strained by up to 1%. The film is reconstructed at the face that the polarisation points towards, which can move a barrier by several tenths of an eV. It has doubts on spin, carriers that may spill into the film in r²SCAN+rVV10 and a barrier that electrons in the film probably pin.", "r²SCAN+rVV10": 1.78, "PBEsol": 1.63, "LDA": 1.62, "RPBE": 1.91}, {"member": "Hf₀.₅Zr₀.₅O₂", "note": "Its cell has 79 Å², with an electrode strained by up to 1%. The film is reconstructed at the face that the polarisation points towards, which can move a barrier by several tenths of an eV. It has doubts on spin.", "r²SCAN+rVV10": 1.78, "PBEsol": 1.73, "LDA": 1.87, "RPBE": 1.76}, {"member": "ZrO₂", "note": "Its cell has 80 Å², with an electrode strained by up to 2%. The film is reconstructed at the face that the polarisation points towards, which can move a barrier by several tenths of an eV. It has doubts on spin, carriers that may spill into the film in r²SCAN+rVV10 and a barrier that electrons in the film probably pin.", "r²SCAN+rVV10": 1.73, "PBEsol": 1.64, "LDA": 1.77, "RPBE": 1.67}], "agreement": {"margin": 0.05, "all methods": {"on_each_member's_sign": {"agree": 3, "disagree": 0}, "on_each_pair's_order": {"agree": 0, "disagree": 2, "too_close_to_tell": 1}}, "PBEsol against r²SCAN+rVV10": {"on_each_member's_sign": {"agree": 3, "disagree": 0}, "on_each_pair's_order": {"agree": 0, "disagree": 0, "too_close_to_tell": 3}, "mean_difference": -0.0967, "mean_absolute_difference_as_percent_of_the_mean_size": 5.5, "mean_absolute_difference_in_changes_between_members_as_percent_of_their_mean_size": null}, "LDA against r²SCAN+rVV10": {"on_each_member's_sign": {"agree": 3, "disagree": 0}, "on_each_pair's_order": {"agree": 0, "disagree": 0, "too_close_to_tell": 3}, "mean_difference": -0.01, "mean_absolute_difference_as_percent_of_the_mean_size": 5.5, "mean_absolute_difference_in_changes_between_members_as_percent_of_their_mean_size": null}, "RPBE against r²SCAN+rVV10": {"on_each_member's_sign": {"agree": 3, "disagree": 0}, "on_each_pair's_order": {"agree": 0, "disagree": 0, "too_close_to_tell": 3}, "mean_difference": 0.0167, "mean_absolute_difference_as_percent_of_the_mean_size": 4.0, "mean_absolute_difference_in_changes_between_members_as_percent_of_their_mean_size": null}}}, {"quantity": "the energy of the change, with the film polarised downwards, in eV for each atom or OH added, removed or replaced, against the gases' molecules", "methods_and_checks": ["Each is a shorted, periodic stack at 0 K, relaxed in r²SCAN+rVV10 in VASP from one domain, with interfaces that the learned potential PET-MAD proposed. The other methods are single points on that structure. The electrodes are strained onto the film, by amounts and in cells that can differ between members. An alloy is one ordered arrangement. A stack with an electrode of pure Fe, Co or Ni has collinear spin, and any other has no spin, even if it's magnetic. These energies have no measured values to be checked against. Faces of nearly the same energy can have very different barriers, and the search can miss a lower one. Between HfO₂, Hf₀.₅Zr₀.₅O₂ and ZrO₂ on one electrode, beyond the usual shift between those films, 30% of the barriers differed by over 0.25 eV (14% of their mean), and the worst by 2.5 eV, which can reverse the change on switching. So such a difference may come from the face that was found, and not from the film or electrode."], "members": [{"member": "HfO₂", "note": "Its cell has 79 Å², with an electrode strained by up to 1%. The film is reconstructed at the face that the polarisation points towards, which can move a barrier by several tenths of an eV. It has doubts on spin, carriers that may spill into the film in r²SCAN+rVV10 and a barrier that electrons in the film probably pin.", "r²SCAN+rVV10": 1.92, "PBEsol": 1.8, "LDA": 1.93, "RPBE": 1.84}, {"member": "Hf₀.₅Zr₀.₅O₂", "note": "Its cell has 79 Å², with an electrode strained by up to 1%. The film is reconstructed at the face that the polarisation points towards, which can move a barrier by several tenths of an eV. It has doubts on spin.", "r²SCAN+rVV10": 1.99, "PBEsol": 1.88, "LDA": 2.0, "RPBE": 1.91}, {"member": "ZrO₂", "note": "Its cell has 80 Å², with an electrode strained by up to 2%. The film is reconstructed at the face that the polarisation points towards, which can move a barrier by several tenths of an eV. It has doubts on spin, carriers that may spill into the film in r²SCAN+rVV10 and a barrier that electrons in the film probably pin.", "r²SCAN+rVV10": 2.02, "PBEsol": 1.95, "LDA": 2.09, "RPBE": 1.95}], "agreement": {"margin": 0.05, "all methods": {"on_each_member's_sign": {"agree": 3, "disagree": 0}, "on_each_pair's_order": {"agree": 2, "disagree": 0, "too_close_to_tell": 1}}, "PBEsol against r²SCAN+rVV10": {"on_each_member's_sign": {"agree": 3, "disagree": 0}, "on_each_pair's_order": {"agree": 2, "disagree": 0, "too_close_to_tell": 1}, "mean_difference": -0.1, "mean_absolute_difference_as_percent_of_the_mean_size": 5.1, "mean_absolute_difference_in_changes_between_members_as_percent_of_their_mean_size": 50.0}, "LDA against r²SCAN+rVV10": {"on_each_member's_sign": {"agree": 3, "disagree": 0}, "on_each_pair's_order": {"agree": 2, "disagree": 0, "too_close_to_tell": 1}, "mean_difference": 0.03, "mean_absolute_difference_as_percent_of_the_mean_size": 1.5, "mean_absolute_difference_in_changes_between_members_as_percent_of_their_mean_size": 60.0}, "RPBE against r²SCAN+rVV10": {"on_each_member's_sign": {"agree": 3, "disagree": 0}, "on_each_pair's_order": {"agree": 2, "disagree": 0, "too_close_to_tell": 1}, "mean_difference": -0.0767, "mean_absolute_difference_as_percent_of_the_mean_size": 3.9, "mean_absolute_difference_in_changes_between_members_as_percent_of_their_mean_size": 10.0}}}]}